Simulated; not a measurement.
{"formula": "MnFeAs", "space_group": "P4/nmm", "property": "surface energy and work function", "of": {"face": "(0 0 1)", "terminations": ["Mn, with As at 0.51 Å beneath it as cut", "Mn, with As at 0.47 Å beneath it as cut"]}, "method": {"name": "r²SCAN on a slab", "program": "dft", "known_error": "In our r²SCAN tests on four faces of Fe and Ni, work functions were 0.25 to 1.0 eV too low, and Fe's mean surface energy matched measurement; other magnets' are untested."}, "notes": ["The slab was started in the crystal's magnetic order, and no other was tried at the face.", "The surface stress is rough: in our test on one face of a metal, it went from 0.8 to 1.9 N/m with the mesh and the thickness.", "The moments are sizes, for each element's outermost atoms, however deep those lie. Each is within a sphere whose radius is about 0.4 of its atom's shortest bond, so a change in that bond at the face changes the value by that alone.", "The cut breaks 14.7 Mn–As (2.48 to 2.53 Å) bonds per nm², for the two new faces together.", "The slab's two sides differ, so its energy and stress are their means, and any pair of numbers is in the order of the terminations.", "The slab is bare and stoichiometric. A learned potential (PET-OMat) chose its cut and starting positions, from which r²SCAN relaxed it, with its middle held. A reconstruction may have been missed, and no other thickness was tried.", "The remaining notes are on the crystal's structure and ground state.", "r²SCAN puts the magnetic metals Cr, Fe and Co too low in energy beside many of their compounds, so one that has been made can seem unstable, most of all where that element is among its competing phases.", "A non-collinear magnetic order, of which none was calculated, may be lower.", "In square sheets of Fe in tetrahedra, r²SCAN gives moments that are too large, and often a gap. Real crystals with such sheets are mostly metals, with smaller moments or, as in FeSe and LiFeAs, no magnetic order.", "r²SCAN can give a metal moments that are too large, or that the real one lacks, and can choose the wrong order.", "r²SCAN's large moments on Mn made several metals' volumes over 5% too large in our tests."], "caution": "The crystal's structure or ground state is in some doubt; see the notes after the results.", "values": {"mean_surface_energy_J_per_m2": 0.87, "work_function_eV": [3.43, 3.53], "mean_tensile_surface_stress_averaged_over_directions_N_per_m": 0.9, "outer_atoms_move_out_from_slab_middle_A": [{"Mn": -0.25}, {"Mn": -0.15}], "moment_within_spheres_of_topmost_atoms_μB": [{"Mn": 4.08, "Fe": 2.72}, {"Mn": 4.01, "Fe": 2.83}], "their_moment_within_spheres_in_the_crystal_μB": [{"Mn": 3.78, "Fe": 2.78}, {"Mn": 3.85, "Fe": 2.78}]}, "structure": {"origin_choice": 2, "cell": {"a": 3.693, "c": 6.435}, "sites": [["Mn", "2c", 0.25, 0.25, 0.3435], ["Fe", "2a", 0.75, 0.25, 0], ["As", "2c", 0.25, 0.25, 0.7325]], "relaxed_in": "r²SCAN", "starting_structure": "a calculated one from the Materials Project", "slab": {"atoms": 12, "thickness_A": 12.9, "surface_cell": {"a": 3.69, "b": 3.69, "gamma": 90.0}}}, "ground_state": {"method": "r²SCAN", "program": "dft", "energy_above_hull_meV_per_atom": 4, "magnetic_order": "ferrimagnetic", "kind_of_order_is_decided_in_this_method": false}, "notes_on_the_results": {"notes": ["The remaining notes are on the crystal's structure and ground state.", "The magnetic order is undecided, since the lowest states are too close to rank with confidence.", "In its magnetic order, a distortion shifts atoms by up to 0.02 Å, which is averaged out in the structure that is given."]}, "run_times": {"this_property": ["The learned potential PET-OMat, first guess at the structure, which DFT may not use (6 atoms): 10 s on 4 vCPUs (Intel Xeon).", "The learned potential PET-OMat, screening and relaxations of candidate slabs, 3 runs (at most 96 atoms): from 70 s (1 face) to 2.2 min (12 faces) on 16 vCPUs, summing to 4.7 min.", "r²SCAN relaxation in a fixed cell, 5 runs (spin-polarised, cell with vacuum): from 22 s (12 atoms, 100 k-points, 5 steps) to 8.2 min (48 atoms, 21 k-points, 11 steps) on 16 vCPUs, summing to 14 min.", "r²SCAN single point, 10 runs (spin-polarised): from 17 s (6 atoms, 2,475 k-points) to 5.0 min (48 atoms, 55 k-points, cell with vacuum) on 16 vCPUs, summing to 15 min.", "Together these used 9.1 vCPU-hours.", "These runs were for 5 cuts of its faces together."]}}